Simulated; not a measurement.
{"material": "amorphous SiO₂/largely crystalline HfO₂ with an oxide layer of 50% Lu and 50% Nd", "family": "dipole layers between amorphous silica and largely crystalline hafnia", "design": {"dopant": "Lu", "codopant": "Nd", "share": 50}, "added_cations_1e14_per_cm2": {"Lu": 3.63, "Nd": 3.63}, "method": "Learned potentials made this structure. NEP89 quenched the two films, and PET-MAD relaxed them, and then, with every mass set to 25 u, melted the middle of the stack at 5000 K, held it at 3200 K for 4.5 ps, cooled it to 1400 K in 9 ps and then to 100 K, and relaxed it. r²SCAN in our DFT code at 500 eV (PAW, Γ point, dipole correction) then relaxed it for up to 12 steps, towards 0.12 eV/Å. Atoms tagged 0 stayed where the potentials put them, and those tagged 2 moved as one body. The undoped stacks' and crystalline oxides' values were calculated beforehand in our DFT code, with the same PAW files. A threshold shift is the vacuum step of a blank, which is the same stack with a layer of HfO₂, less this stack's. The learned potential is poor for open 4f shells, so it melted La in place of Nd, and only the DFT relaxation tells the two apart. There Nd is trivalent, with its 4f electrons held in the core, so their levels are left out of the gap.", "check_against_measurements": "This method missed its check: for six elements, differences between mean shifts were 0.32 V off, where 0.25 was allowed and predicting no change gives 0.44. That supports a large change's direction, and not its size. The other quantities are unchecked. No measured shift was compared for Lu. No measured shift was compared for Nd.", "limits": "There is no silicon channel, gate metal or fixed charge, and the layer was put at the interface by hand. The potentials have no explicit long-range electrostatics. PET-MAD's energies favour large dipoles more than r²SCAN's do, so it probably exaggerates differences between layers. The slab's free faces can set its gap. The melt's height is fixed by an assumed volume for each oxide, which the added thickness mostly repeats.", "note": "This is one small glass. Its step scatters from glass to glass by 0.6 to 1.2 V, depending on the layer, so only the mean of many is a prediction. A state's shares are as our DFT code divides it among the atoms, and another division would give other shares.", "caution": "Some of these results are doubtful; see the notes after them.", "zero_of_the_shifts": "The blank only adds HfO₂ to HfO₂, which should shift nothing, yet its vacuum step lies 0.26 ± 0.05 V from that of the stack with no layer, for an unknown cause. So the zero of these shifts is unsure by about that much, and those from the blank were mostly more negative than the measured ones.", "threshold_shift_of_all_cells_V": {"mean": -0.295, "standard_error": 0.064, "cells": 128, "mean_from_the_stack_with_no_layer": -0.03}, "r2SCAN": {"vacuum_step_hafnia_less_silica_eV": -0.556, "slab_gap_eV": 4.045, "highest_filled_state_shares": {"Si": 0.01, "O": 0.87, "Hf": 0.02, "Lu": 0.1, "Nd": 0.0}, "lowest_empty_state_shares": {"Si": 0.0, "O": 0.39, "Hf": 0.61, "Lu": 0.0, "Nd": 0.0}, "threshold_shift_V": -0.692, "largest_force_left_eV_per_angstrom": 0.058, "dopants": {"Lu": {"effective_coordination_number": 5.35, "oxygen_bond_angstrom": 2.213, "share_of_its_oxygens_on_Si": 0.58, "share_of_its_oxygens_on_Hf": 0.37}, "Nd": {"effective_coordination_number": 5.25, "oxygen_bond_angstrom": 2.398, "share_of_its_oxygens_on_Si": 0.53, "share_of_its_oxygens_on_Hf": 0.35}}, "Si_O_Si_bridges": 40, "oxygens_on_one_Si": 16, "O_O_bonds": 0}, "structure_from_the_learned_potentials": {"cell_angstrom": [10.5, 10.5, 29.0], "elements": "Si O O O O O O Si O Si O O Si O Si Si O O O O O O O Si O Si Si Si O Si O O Si O Si O O O Si Si O O O O O O Si Si O O O O O O Si Si O O O O O Si Si O O O O Si O Si O Si Hf O O Hf O O Hf Hf Hf O O Hf O O Hf O O O O O O Hf Hf O O Hf O O O O O O O O Hf O O Hf O O Hf Hf O O Hf O O O O O O Hf O Hf O O O Hf O O O Hf Hf Hf Hf O O O O O Hf Hf O O Lu O O Lu O O O Lu O O Lu Nd O Nd O Nd O Nd", "tags": "11101010101011101001100101010110001111101001011000011100110100110100000121111222111222112121221211121112111222122122121122212111121221212121222211111111111111111111", "positions_angstrom": [[6.748, 2.763, 10.757], [3.41, 7.417, 17.0], [2.381, 7.078, 11.72], [4.388, 4.452, 6.001], [9.428, 7.267, 11.96], [7.135, 4.186, 5.934], [2.918, 8.65, 14.758], [8.097, 5.47, 6.31], [2.846, 4.016, 10.902], [2.338, 1.19, 5.746], [6.5, 1.49, 9.73], [5.652, 2.505, 7.379], [5.394, 7.248, 9.555], [6.777, 6.395, 9.91], [10.088, 10.35, 13.424], [0.326, 8.301, 8.371], [3.33, 0.957, 14.57], [5.387, 7.601, 7.979], [7.51, 8.94, 6.912], [7.123, 2.382, 12.245], [3.926, 6.53, 9.758], [2.685, 3.723, 7.714], [7.8, 0.941, 7.503], [1.269, 4.111, 10.431], [9.202, 10.196, 5.357], [3.796, 2.69, 10.813], [0.176, 9.542, 5.688], [2.364, 6.936, 10.109], [9.549, 5.746, 5.609], [3.157, 7.459, 18.618], [10.319, 9.757, 11.886], [5.148, 8.707, 5.717], [6.307, 1.23, 8.15], [0.181, 9.492, 7.303], [9.346, 8.674, 11.127], [2.228, 4.922, 13.681], [9.72, 8.44, 9.54], [6.765, 7.792, 13.057], [7.331, 5.11, 9.047], [5.132, 10.328, 5.974], [8.976, 9.4, 14.091], [1.743, 5.409, 5.774], [5.978, 4.854, 8.215], [1.268, 5.669, 9.897], [0.517, 6.892, 7.58], [3.476, 1.886, 9.434], [4.154, 7.96, 15.602], [0.481, 6.482, 6.006], [0.49, 7.967, 5.221], [2.345, 2.781, 5.288], [3.814, 0.568, 5.428], [5.417, 8.392, 10.718], [1.764, 8.19, 9.25], [5.242, 3.445, 10.834], [2.765, 4.144, 6.143], [6.256, 7.944, 6.648], [7.705, 3.88, 10.027], [1.036, 10.374, 14.234], [8.501, 5.274, 7.885], [3.502, 1.83, 12.101], [6.557, 0.323, 5.311], [7.849, 10.387, 6.242], [2.444, 10.197, 15.078], [5.886, 10.124, 12.792], [1.267, 0.123, 5.116], [1.03, 2.861, 9.405], [5.297, 0.058, 7.599], [2.272, 2.344, 8.459], [1.971, 1.234, 7.329], [5.749, 4.013, 6.825], [7.004, 6.656, 6.03], [6.451, 8.906, 11.897], [9.903, 2.131, 23.449], [4.155, 2.112, 18.264], [6.996, 3.872, 20.226], [0.391, 5.466, 19.526], [1.744, 0.4, 20.178], [3.505, 3.88, 23.875], [2.063, 7.378, 22.354], [4.654, 5.628, 23.441], [2.914, 3.789, 18.398], [7.923, 3.7, 16.191], [4.577, 7.494, 19.42], [9.901, 5.63, 23.457], [5.903, 5.629, 21.856], [5.945, 0.378, 23.823], [0.322, 2.14, 19.751], [1.736, 3.834, 20.232], [8.753, 7.381, 23.884], [4.57, 0.067, 19.584], [8.757, 0.387, 23.883], [5.279, 9.025, 15.854], [8.754, 3.879, 23.879], [4.652, 9.126, 23.447], [0.351, 9.209, 19.73], [0.653, 9.123, 21.872], [6.927, 1.839, 18.177], [9.601, 3.698, 17.19], [5.058, 3.757, 13.97], [0.696, 3.882, 23.822], [7.142, 7.384, 20.197], [1.026, 4.537, 17.687], [9.715, 3.804, 19.484], [3.181, 9.127, 22.06], [0.041, 3.515, 15.353], [2.253, 8.78, 18.927], [8.488, 6.921, 13.951], [8.432, 2.131, 22.06], [0.697, 0.38, 23.822], [7.318, 7.38, 22.35], [9.685, 0.425, 20.069], [3.505, 7.378, 23.874], [9.904, 9.13, 23.459], [6.057, 5.579, 19.741], [8.431, 9.132, 22.072], [3.177, 5.629, 22.058], [8.294, 0.403, 18.568], [0.66, 2.129, 21.866], [10.442, 6.544, 14.393], [7.051, 0.36, 20.259], [0.651, 5.633, 21.87], [3.184, 2.127, 22.065], [5.946, 3.885, 23.822], [5.728, 2.187, 19.615], [3.506, 0.376, 23.878], [5.892, 9.098, 19.768], [4.614, 4.23, 19.456], [3.523, 4.448, 16.636], [6.632, 6.063, 17.886], [7.319, 0.381, 22.355], [2.375, 6.123, 19.038], [8.43, 5.631, 22.069], [5.945, 7.375, 23.818], [8.175, 7.451, 17.727], [7.316, 3.882, 22.35], [2.921, 0.475, 18.461], [4.652, 2.128, 23.454], [0.01, 7.34, 20.072], [5.906, 2.135, 21.871], [7.007, 9.26, 18.12], [0.695, 7.381, 23.832], [5.906, 9.124, 21.865], [2.067, 3.878, 22.349], [2.068, 0.377, 22.351], [9.633, 1.788, 17.863], [7.837, 9.256, 11.119], [0.699, 6.056, 12.515], [7.837, 5.107, 13.856], [4.524, 6.562, 14.857], [5.184, 1.617, 13.533], [0.374, 4.027, 11.757], [9.479, 5.929, 17.906], [9.52, 9.104, 18.187], [6.927, 9.69, 14.746], [9.8, 1.458, 13.41], [6.907, 1.3, 14.816], [8.276, 2.904, 14.14], [1.478, 2.549, 13.719], [7.904, 7.594, 15.788], [4.323, 5.502, 12.77], [1.699, 2.09, 18.284], [5.803, 4.657, 16.007], [2.324, 10.323, 16.681], [1.7, 5.73, 15.804]]}, "structure_after_r2SCAN": {"cell_angstrom": [10.5, 10.5, 29.0], "elements": "Si O O O O O O Si O Si O O Si O Si Si O O O O O O O Si O Si Si Si O Si O O Si O Si O O O Si Si O O O O O O Si Si O O O O O O Si Si O O O O O Si Si O O O O Si O Si O Si Hf O O Hf O O Hf Hf Hf O O Hf O O Hf O O O O O O Hf Hf O O Hf O O O O O O O O Hf O O Hf O O Hf Hf O O Hf O O O O O O Hf O Hf O O O Hf O O O Hf Hf Hf Hf O O O O O Hf Hf O O Lu O O Lu O O O Lu O O Lu Nd O Nd O Nd O Nd", "tags": "11101010101011101001100101010110001111101001011000011100110100110100000121111222111222112121221211121112111222122122121122212111121221212121222211111111111111111111", "positions_angstrom": [[6.716, 2.766, 10.74], [3.222, 7.321, 16.713], [2.367, 7.014, 11.701], [4.388, 4.452, 6.001], [9.384, 7.233, 11.876], [7.135, 4.186, 5.934], [2.902, 8.671, 14.469], [8.097, 5.47, 6.31], [2.814, 4.015, 10.836], [2.338, 1.19, 5.746], [6.485, 1.488, 9.723], [5.652, 2.505, 7.379], [5.364, 7.224, 9.546], [6.758, 6.391, 9.908], [10.024, 10.342, 13.281], [0.326, 8.301, 8.371], [3.216, 0.994, 14.522], [5.387, 7.601, 7.979], [7.51, 8.94, 6.912], [7.064, 2.356, 12.214], [3.9, 6.487, 9.721], [2.685, 3.723, 7.714], [7.8, 0.941, 7.503], [1.227, 4.091, 10.384], [9.202, 10.196, 5.357], [3.773, 2.689, 10.786], [0.176, 9.542, 5.688], [2.342, 6.908, 10.09], [9.549, 5.746, 5.609], [3.04, 7.329, 18.354], [10.263, 9.733, 11.759], [5.148, 8.707, 5.717], [6.307, 1.23, 8.15], [0.181, 9.492, 7.303], [9.275, 8.641, 11.05], [2.138, 4.823, 13.634], [9.667, 8.4, 9.475], [6.744, 7.788, 12.991], [7.329, 5.114, 9.05], [5.132, 10.328, 5.974], [8.939, 9.393, 13.986], [1.743, 5.409, 5.774], [5.978, 4.854, 8.215], [1.227, 5.654, 9.868], [0.517, 6.892, 7.58], [3.475, 1.87, 9.417], [4.05, 7.922, 15.373], [0.481, 6.482, 6.006], [0.49, 7.967, 5.221], [2.345, 2.781, 5.288], [3.814, 0.568, 5.428], [5.344, 8.373, 10.692], [1.748, 8.185, 9.262], [5.21, 3.463, 10.79], [2.765, 4.144, 6.143], [6.256, 7.944, 6.648], [7.69, 3.876, 10.023], [0.977, 10.396, 14.077], [8.501, 5.274, 7.885], [3.445, 1.864, 12.082], [6.557, 0.323, 5.311], [7.849, 10.387, 6.242], [2.373, 10.166, 14.914], [5.826, 10.11, 12.736], [1.267, 0.123, 5.116], [1.001, 2.841, 9.362], [5.297, 0.058, 7.599], [2.272, 2.344, 8.459], [1.971, 1.234, 7.329], [5.749, 4.013, 6.825], [7.004, 6.656, 6.03], [6.397, 8.897, 11.846], [9.765, 1.962, 23.242], [4.057, 1.947, 18.061], [6.88, 3.704, 20.015], [0.312, 5.307, 19.341], [1.639, 0.25, 19.984], [3.367, 3.711, 23.669], [1.925, 7.21, 22.147], [4.516, 5.459, 23.235], [2.823, 3.614, 18.174], [7.734, 3.642, 16.093], [4.47, 7.357, 19.127], [9.764, 5.461, 23.251], [5.765, 5.46, 21.65], [5.807, 0.209, 23.616], [0.218, 1.987, 19.535], [1.642, 3.676, 20.017], [8.616, 7.212, 23.677], [4.47, -0.082, 19.4], [8.619, 0.218, 23.677], [5.174, 8.955, 15.748], [8.617, 3.71, 23.672], [4.514, 8.957, 23.241], [0.269, 9.063, 19.538], [0.515, 8.955, 21.665], [6.819, 1.651, 17.993], [9.429, 3.596, 17.049], [5.042, 3.715, 13.86], [0.558, 3.713, 23.615], [7.027, 7.226, 19.987], [0.911, 4.323, 17.498], [9.607, 3.662, 19.315], [3.043, 8.958, 21.853], [-0.156, 3.431, 15.187], [2.163, 8.644, 18.731], [8.441, 6.871, 13.854], [8.294, 1.963, 21.853], [0.559, 0.211, 23.615], [7.18, 7.212, 22.144], [9.586, 0.275, 19.871], [3.367, 7.209, 23.668], [9.766, 8.961, 23.252], [5.942, 5.399, 19.54], [8.294, 8.964, 21.866], [3.039, 5.46, 21.852], [8.204, 0.246, 18.38], [0.522, 1.96, 21.66], [10.387, 6.508, 14.334], [6.951, 0.185, 20.058], [0.513, 5.464, 21.663], [3.046, 1.958, 21.858], [5.808, 3.716, 23.616], [5.618, 2.008, 19.409], [3.368, 0.208, 23.672], [5.778, 8.944, 19.561], [4.497, 4.082, 19.252], [3.458, 4.349, 16.455], [6.54, 5.92, 17.705], [7.182, 0.213, 22.149], [2.261, 5.978, 18.73], [8.292, 5.463, 21.862], [5.807, 7.206, 23.611], [8.079, 7.315, 17.602], [7.178, 3.713, 22.143], [2.824, 0.32, 18.273], [4.514, 1.96, 23.248], [-0.007, 7.187, 19.885], [5.768, 1.966, 21.665], [6.913, 9.111, 17.925], [0.558, 7.212, 23.625], [5.768, 8.956, 21.658], [1.929, 3.709, 22.143], [1.931, 0.209, 22.144], [9.517, 1.663, 17.679], [7.767, 9.226, 11.028], [0.65, 6.011, 12.468], [7.801, 5.073, 13.755], [4.492, 6.542, 14.632], [5.118, 1.58, 13.539], [0.338, 3.972, 11.707], [9.406, 5.792, 17.739], [9.436, 8.936, 18.012], [6.89, 9.617, 14.7], [9.746, 1.445, 13.232], [6.87, 1.219, 14.746], [8.21, 2.864, 14.071], [1.353, 2.491, 13.645], [7.825, 7.529, 15.674], [4.17, 5.382, 12.667], [1.599, 1.908, 18.068], [5.694, 4.721, 15.813], [2.215, 10.135, 16.51], [1.562, 5.607, 15.741]]}, "notes_on_the_results": {"known_limit": "Where our DFT code holds a lanthanide's 4f shell in the core, it uses pslibrary's PAW files with an added f projector. That projector was set by agreement with VASP, so a repeat in VASP isn't wholly independent. "}, "run_times": ["melt and quench of 2 cells with the learned potential PET-MAD, 64 runs (164 atoms): 2,451 to 6,297 s each on 4 vCPUs (AMD EPYC, Intel Xeon).", "r²SCAN relaxation in our DFT code, 128 runs (164 atoms): 128 to 1,250 s each on 16 vCPUs (AMD EPYC, Intel Xeon).", "HSE06 single point in our DFT code, 4 runs (164 atoms): 422 to 1,020 s each on 16 vCPUs (AMD EPYC, Intel Xeon)."]}